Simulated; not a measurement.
{"formula": "CuAlSe2", "space_group": "I-42d", "property": "relaxed structure and ground state", "method": {"name": "vdW-DF3-opt2", "program": "VASP 6.6.1", "in_general": "The crystal is relaxed with density functional theory in VASP, a plane-wave PAW code, using vdW-DF3-opt2, a nonlocal van der Waals functional, with spin. DFT starts from a learned potential's guess (PET-MAD or PET-OMat) where that lies near the starting structure, and from the starting structure too where the guess goes far. A few collinear magnetic orders are tried wherever a moment survives, and the relaxation keeps the starting symmetry unless such an order lowers it. All this is at 0 K, for perfectly ordered crystals, without zero-point energy, spin–orbit coupling or a Hubbard U. VASP gives the energies, forces and stresses, and our own optimiser moves the atoms and the cell, with the stress corrected for the finite cutoff."}, "values": {"volume_Å3_per_atom": 21.81, "density_g_per_cm3": 4.73, "formation_energy_eV_per_atom": -0.63, "band_gap_eV": 0.89, "least_direct_gap_eV": 0.89, "magnetic_order": "none"}, "structure": {"cell": {"a": 5.611, "c": 11.084}, "sites": [["Cu", "4a", 0, 0, 0], ["Al", "4b", 0, 0, 0.5], ["Se", "8d", 0.2507, 0.25, 0.125]], "relaxed_in": "vdW-DF3-opt2", "starting_structure": "a measured one from the Crystallography Open Database", "before_relaxation": {"space_group": "I-42d", "cell": {"a": 5.617, "c": 10.922}, "sites": [["Cu", "4a", 0, 0, 0], ["Al", "4b", 0, 0, 0.5], ["Se", "8d", 0.26, 0.25, 0.125]]}}, "measured": ["Measured at an unlisted temperature: a = 5.617 Å and c = 10.922 Å (Hahn et al., Zeitschrift für anorganische und allgemeine Chemie 271, 153, 1953; COD 1542202). The relaxed volume is 1.3% larger. In the measured cell, the relaxed fractional coordinates put every atom within 0.06 Å of its measured place."], "notes_on_the_results": {"notes": ["Relaxed CuAlSe₂: space group I-42d, 8 atoms in the primitive cell, 21.81 Å³ per atom, 4.73 g/cm³", "Neighbours: Cu has 4 Se at 2.42 Å [CuSe₄ tetrahedron]. Al has 4 Se at 2.42 Å [AlSe₄ tetrahedron]. Se has 2 Al at 2.42 Å and 2 Cu at 2.42 Å. The shortest Cu–Cu distance is 3.94 Å, Cu–Al 3.94 Å and Al–Al 3.94 Å.", "Formation energy: −0.630 eV per atom, from fcc Cu (space group Fm-3m), fcc Al (space group Fm-3m) and trigonal Se (space group P3_121).", "Magnetism: no moments survive from a start with parallel spins.", "Band gap (vdW-DF3-opt2): 0.89 eV, direct, at Γ."]}, "run_times": {"this_calculation": ["VASP, vdW-DF3-opt2 single point, 3 runs (8 atoms): from 28 s (147 k-points) to 38 s (128 k-points) on 16 vCPUs, summing to 1.7 min.", "The learned potential PET-OMat, finite-difference Hessian to precondition DFT's relaxation (8 atoms): 10 s on 4 vCPUs (AMD EPYC).", "VASP, vdW-DF3-opt2 relaxation (8 atoms, 75 k-points, 3 steps): 75 s on 16 vCPUs (Intel Xeon).", "VASP, vdW-DF3-opt2 single point with band energies (8 atoms, 147 k-points, bands at 93 k-points): 58 s on 16 vCPUs (AMD EPYC).", "Together these used 63 vCPU-minutes."]}}